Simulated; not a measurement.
{"formula": "LaB3O6", "space_group": "P2_1/c", "property": "dielectric response", "method": {"name": "r²SCAN perturbation theory, at 0 K", "program": "dft", "known_error": "In our tests against measurements, in r²SCAN, electronic permittivities of main-group and closed-shell compounds were typically 4% too high (65 crystals), and static ones under 20 were 4% off (85, mostly measured at room temperature)."}, "notes": ["The indices and the reflectance, at normal incidence, hold well below the gap and above the vibrations, and the polarisability is by Clausius and Mossotti's relation. A single permittivity is a mean over directions, and the single index and the reflectance follow from the mean electronic permittivity. The principal indices are listed lowest first, and the birefringence is their spread.", "Tensors have x along a and y in the plane of a and b, and a Born tensor is that of the atom at its site's listed position, with a row for each direction of the field. An element's sites are numbered in the structure's order.", "The listed frequencies are harmonic, at Γ and transverse, with each degenerate set given once. Stability away from Γ wasn't calculated.", "The remaining notes are on the crystal's structure and ground state.", "The measured crystal that matches it was made under high pressure, and may be only metastable at normal pressure.", "The gap in r²SCAN is typically 20 to 30% too narrow, by our tests."], "values": {"static_permittivity": 14.0, "electronic_permittivity": 3.51, "ionic_permittivity": 10.5, "refractive_index": 1.87, "principal_refractive_indices": [1.85, 1.88, 1.891], "birefringence": 0.041, "reflectance_below_the_gap": 0.092, "electronic_polarisability_Å3_per_formula_unit": 9.9, "static_permittivity_tensor": [[13.9, 0, -0.8], [0, 15.9, 0], [-0.8, 0, 12.1]], "electronic_permittivity_tensor": [[3.55, 0, 0.02], [0, 3.42, 0], [0.02, 0, 3.56]], "born_charges_e": [{"site": "La", "mean": 4.22, "tensor": [[4.33, 0.06, 0.07], [0.04, 3.89, -0.23], [0.04, -0.23, 4.43]]}, {"site": "B1", "mean": 2.59, "tensor": [[2.55, 0.14, 0.02], [0.03, 2.72, 0.04], [0.04, 0.05, 2.49]]}, {"site": "B2", "mean": 2.49, "tensor": [[2.49, 0.05, 0], [0.01, 2.32, -0.01], [0.05, -0.08, 2.68]]}, {"site": "B3", "mean": 2.56, "tensor": [[2.4, 0.06, -0.03], [-0.02, 2.72, -0.25], [-0.03, -0.27, 2.55]]}, {"site": "O1", "mean": -1.88, "tensor": [[-2.1, -0.23, 0.08], [-0.29, -1.23, -0.2], [0.1, -0.17, -2.32]]}, {"site": "O2", "mean": -1.91, "tensor": [[-1.51, -0.1, -0.24], [-0.1, -2.61, 0.03], [-0.27, 0.06, -1.6]]}, {"site": "O3", "mean": -1.96, "tensor": [[-1.64, -0.18, -0.17], [-0.18, -2.59, 0.2], [-0.21, 0.29, -1.65]]}, {"site": "O4", "mean": -2.2, "tensor": [[-2.2, -0.17, 0.25], [-0.16, -2.23, 0.28], [0.32, 0.24, -2.18]]}, {"site": "O5", "mean": -1.97, "tensor": [[-2.14, -0.15, 0.34], [-0.18, -1.75, 0.08], [0.38, 0.08, -2.01]]}, {"site": "O6", "mean": -1.93, "tensor": [[-2.16, -0.1, -0.33], [-0.07, -1.23, -0.13], [-0.44, -0.15, -2.39]]}], "infrared_active_frequencies_cm-1": [76, 96, 106, 110, 127, 178, 188, 207, 227, 229, 249, 290, 315, 316, 362, 372, 400, 418, 418, 463, 481, 509, 517, 545, 563, 569, 581, 614, 665, 680, 702, 714, 742, 756, 757, 765, 783, 800, 813, 864, 890, 903, 907, 935, 958, 973, 978, 988, 1006, 1024, 1026, 1067, 1068, 1136, 1165, 1179, 1220], "permittivity_that_each_adds": [0.68, 0.02, 2.09, 0.03, 2.4, 0.29, 1.94, 0.19, 0.15, 0.05, 0.29, 0.0, 0.03, 0.02, 0.0, 0.01, 0.0, 0.02, 0.06, 0.02, 0.0, 0.02, 0.01, 0.02, 0.03, 0.03, 0.01, 0.0, 0.08, 0.1, 0.01, 0.2, 0.01, 0.07, 0.0, 0.03, 0.3, 0.01, 0.06, 0.0, 0.03, 0.11, 0.01, 0.17, 0.13, 0.25, 0.02, 0.12, 0.01, 0.07, 0.05, 0.05, 0.0, 0.11, 0.0, 0.01, 0.03], "other_optical_frequencies_cm-1": [60, 81, 92, 99, 115, 135, 174, 176, 194, 197, 224, 228, 266, 274, 281, 305, 320, 356, 367, 379, 408, 422, 462, 469, 494, 528, 533, 555, 573, 596, 609, 622, 649, 676, 717, 721, 752, 774, 777, 784, 806, 808, 852, 871, 924, 932, 964, 972, 973, 994, 1003, 1021, 1032, 1038, 1086, 1087, 1097, 1127, 1135, 1186], "highest_polar_longitudinal_frequency_cm-1": 1275}, "measured": ["Measured on LaB3O6 (phase not stated): refractive index 1.769 (at 589 nm, middle principal value).", "Measured on LaB3O6 (phase not stated): refractive index 1.694 (at 589 nm, least principal value).", "Measured on LaB3O6 (monoclinic, C2/c): refractive index 1.769 (single crystal, at 589 nm, middle principal value)."], "structure": {"cell": {"a": 4.242, "b": 11.734, "c": 7.313, "beta": 91.14}, "sites": [["La", "4e", 0.2194, 0.1241, 0.3815], ["B", "4e", 0.1956, 0.0937, 0.874], ["B", "4e", 0.3112, 0.6218, 0.4274], ["B", "4e", 0.3233, 0.666, 0.7887], ["O", "4e", 0.153, 0.6275, 0.6104], ["O", "4e", 0.2066, 0.524, 0.3191], ["O", "4e", 0.2206, 0.7159, 0.3079], ["O", "4e", 0.2501, 0.5904, 0.9367], ["O", "4e", 0.3329, 0.1679, 0.7367], ["O", "4e", 0.3494, 0.1206, 0.0463]], "relaxed_in": "r²SCAN", "starting_structure": "a measured one from the Crystallography Open Database"}, "ground_state": {"method": "r²SCAN", "program": "dft", "energy_above_hull_meV_per_atom": 2, "magnetic_order": "none"}, "notes_on_the_results": {"notes": ["Of the 10.5 that the ions add to the mean permittivity, 2.40 comes from the vibration at 127 cm⁻¹ (kinetic energy 47% O, 42% La and 11% B), 2.09 from that at 106 cm⁻¹ (50% La, 39% O and 11% B) and 1.94 from that at 188 cm⁻¹ (46% La, 44% O and 10% B). The lowest vibration that adds 0.1 or more is at 76 cm⁻¹ (78% La and 18% O), and adds 0.68. The polar vibrations' mean frequency, weighted by what each adds and taken over inverse squares, is 139 cm⁻¹.", "The lowest optical vibration's kinetic energy is 58% O and 37% La, and the highest one's 57% B and 42% O.", "The structure's symmetry forbids piezoelectricity."]}, "run_times": {"this_property": ["r²SCAN DFPT Γ-point phonons, permittivity and Born charges with their ground state (40 atoms, 24 k-points, further k-points of its own for the field's response): 2.4 min on 16 vCPUs (AMD EPYC)."]}}